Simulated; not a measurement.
{"formula": "K2NaCuF6", "space_group": "Fm-3m", "property": "shifts of the vibrations at Γ with pressure", "method": {"name": "harmonic modes at Γ, from force constants by displacements in r²SCAN, in cells with 2% less and more volume, with the shape and atoms relaxed, in the same magnetic order", "program": "The DFT code, with our own scripts for the modes and their slopes", "known_error": "We haven't tested a magnet's slopes against measurement, but in 14 insulators without moments, half of 62 measured slopes, all under 10 cm⁻¹ per GPa, were met within 0.4."}, "notes": ["A Grüneisen parameter is −d ln ν/d ln V, and a slope is that times the frequency over the bulk modulus, both at zero pressure and 0 K.", "Under 50 cm⁻¹ neither a Grüneisen parameter nor a slope counts as a value, since a small error in the forces can change them much.", "In our tests, two codes' Grüneisen parameters differed by up to 0.15 for lines above 170 cm⁻¹, and mostly by up to 0.4 for those from 90 to 150, and none under 90 was compared. For a line near 90 cm⁻¹ that pressure softens fast, they were −5.9 and −4.4.", "Polar modes are taken at their transverse frequencies.", "The magnetic order lowers the symmetry, and so splits some lines. Their means are given.", "The remaining notes are on the crystal's structure and ground state.", "r²SCAN can choose the wrong magnetic order, or give one to a crystal that really has none."], "caution": "The crystal's structure or ground state is in some doubt; see the notes after the results.", "structure": {"cell": {"a": 8.187}, "sites": [["K", "8c", 0.25, 0.25, 0.25], ["Na", "4a", 0, 0, 0], ["Cu", "4b", 0.5, 0.5, 0.5], ["F", "24e", 0.2695, 0, 0]], "relaxed_in": "r²SCAN", "starting_structure": "a calculated one from the Materials Project"}, "values": {"highest_mode_slope_cm-1_per_GPa": 10.5, "highest_mode_gruneisen_parameter": 1.04, "least_gruneisen_parameter_of_modes_from_50_cm-1": 0.51, "modes": [{"frequency_cm-1": 38, "symmetry": "T1g", "allowed_in": "neither Raman nor infrared", "gruneisen_parameter": null, "slope_cm-1_per_GPa": null, "kinetic_energy_and_motion": "F 100%; turns CuF₆ groups"}, {"frequency_cm-1": 118, "symmetry": "T1u", "allowed_in": "infrared", "gruneisen_parameter": 3.1, "slope_cm-1_per_GPa": 7.0, "kinetic_energy_and_motion": "K 71%, F 19%"}, {"frequency_cm-1": 120, "symmetry": "T2g", "allowed_in": "Raman", "gruneisen_parameter": 2.5, "slope_cm-1_per_GPa": 5.7, "kinetic_energy_and_motion": "K 100%"}, {"frequency_cm-1": 185, "symmetry": "T2u", "allowed_in": "neither Raman nor infrared", "gruneisen_parameter": 0.67, "slope_cm-1_per_GPa": 2.4, "kinetic_energy_and_motion": "F 100%; bends CuF₆ groups"}, {"frequency_cm-1": 235, "symmetry": "T1u", "allowed_in": "infrared", "gruneisen_parameter": 1.32, "slope_cm-1_per_GPa": 5.9, "kinetic_energy_and_motion": "Na 66%, F 33%"}, {"frequency_cm-1": 258, "symmetry": "T2g", "allowed_in": "Raman", "gruneisen_parameter": 0.51, "slope_cm-1_per_GPa": 2.5, "kinetic_energy_and_motion": "F 100%; bends CuF₆ groups"}, {"frequency_cm-1": 300, "symmetry": "T1u", "allowed_in": "infrared", "gruneisen_parameter": 1.23, "slope_cm-1_per_GPa": 7.0, "kinetic_energy_and_motion": "Cu 38%, F 38%, Na 24%; bends CuF₆ groups"}, {"frequency_cm-1": 418, "symmetry": "Eg", "allowed_in": "Raman", "gruneisen_parameter": 1.43, "slope_cm-1_per_GPa": 11.5, "kinetic_energy_and_motion": "F 100%; stretches Cu–F antisymmetrically"}, {"frequency_cm-1": 509, "symmetry": "T1u", "allowed_in": "infrared", "gruneisen_parameter": 1.21, "slope_cm-1_per_GPa": 11.8, "kinetic_energy_and_motion": "F 70%, Cu 29%; stretches Cu–F antisymmetrically"}, {"frequency_cm-1": 530, "symmetry": "A1g", "allowed_in": "Raman", "gruneisen_parameter": 1.04, "slope_cm-1_per_GPa": 10.5, "kinetic_energy_and_motion": "F 100%; stretches Cu–F symmetrically"}], "bulk_modulus_GPa": 52}, "ground_state": {"method": "r²SCAN", "program": "dft", "energy_above_hull_meV_per_atom": 0, "magnetic_order": "antiferromagnetic"}, "notes_on_the_results": {"notes": ["A separate calculation of its harmonic spectrum, by frozen waves, found no imaginary mode at its own wavevectors.", "The remaining notes are on the crystal's structure and ground state.", "Without a U, the gap in r²SCAN of a compound with moments on an open d shell can be several times too narrow."]}, "run_times": {"this_property": ["r²SCAN relaxation in a fixed cell, 5 runs (20 atoms, 150 k-points, spin-polarised): from 12 s (1 step) to 19 s (3 steps) on 16 vCPUs (AMD EPYC), summing to 78 s.", "r²SCAN finite-difference Γ-point phonons with their ground state, 3 runs (20 atoms, 64 k-points, spin-polarised): 52 s to 2.9 min each on 16 vCPUs, summing to 6.1 min.", "Together these used 2.0 vCPU-hours."]}}